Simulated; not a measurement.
{"formula": "Ta3Nb4V", "space_group": "P4/mmm", "property": "plasma frequency and Fermi velocity", "method": {"name": "r²SCAN", "program": "The DFT code and BoltzTraP2 26.3.1", "known_error": "In our tests on 28 metals, its plasma frequencies missed the measured ones by 13% in the median and were mostly too high, most of all in the magnets Fe and FeSn, at 1.7 and 2.6 times the measured."}, "notes": ["BoltzTraP2 interpolated the bands from 480 irreducible k-points. The sums over the Fermi surface are at 300 K, without spin–orbit coupling. The plasma frequency is Drude's, unscreened. All electrons are taken to have one mean free path λ, which isn't calculated. Correlations that make electrons heavier are left out.", "These are the figures of the magnetic order that is given, and can change much with that order.", "The remaining notes are on the crystal's structure and ground state.", "r²SCAN can give a metal moments that are too large, or that the real one lacks, and can choose the wrong order."], "structure": {"cell": {"a": 3.286, "c": 13.056}, "sites": [["Ta", "1a", 0, 0, 0], ["Ta", "2g", 0, 0, 0.2545], ["Nb", "2h", 0.5, 0.5, 0.1282], ["Nb", "2h", 0.5, 0.5, 0.3821], ["V", "1b", 0, 0, 0.5]], "relaxed_in": "r²SCAN", "starting_structure": "a calculated one from the Alexandria database"}, "values": {"plasma_frequency_eV": 5.79, "rms_fermi_velocity_1e5_m_per_s": 4.21, "resistivity_times_mean_free_path_1e-16_ohm_m2": 6.61, "lowest_plasma_frequency_eV": 4.85, "highest_plasma_frequency_eV": 6.21, "resistivity_times_mean_free_path_along_best_axis_1e-16_ohm_m2": 5.63, "resistivity_times_mean_free_path_along_worst_axis_1e-16_ohm_m2": 10.1}, "ground_state": {"method": "r²SCAN", "program": "dft", "energy_above_hull_meV_per_atom": 44, "magnetic_order": "antiferromagnetic"}, "notes_on_the_results": {"notes": ["The plasma frequency is 6.21 eV in the ab plane and 4.85 along c, with a root mean square of 5.79. On their own k-mesh, these sums have 1.28 states per eV and atom at the Fermi level.", "The resistivity times λ is 5.63 × 10⁻¹⁶ Ω m² in the ab plane and 10.1 along c, with a harmonic mean of 6.61."]}, "run_times": {"this_property": ["r²SCAN single point with band energies, 8 runs (16 atoms, 324 k-points, spin-polarised): from 20 s (bands at 40 k-points) to 88 s (bands at 320 k-points) on 16 vCPUs (AMD EPYC), summing to 7.0 min.", "BoltzTraP2, band interpolation and Boltzmann transport, 4 runs (16 atoms, 36 bands): from 9 s (40 irreducible k-points) to 22 s (480 irreducible k-points) on 4 vCPUs (AMD EPYC), summing to 59 s.", "Together these used 1.9 vCPU-hours."]}}